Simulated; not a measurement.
{"pair": "B–Al", "atomic_numbers": [5, 13], "series": ["Short-range repulsion between B and another atom", "Short-range repulsion between Al and another atom"], "about": "The energy of two neutral atoms as they're pushed together, over that of the separate atoms in the same method. It sets how an ion scatters and slows in plasma etching, sputtering and implantation. Each value is that of the lowest electronic state found with the nuclei at rest. A real collision can be too fast to stay in that state, and can eject electrons, and in a solid the neighbours change the last few eV.", "method": "All-electron calculations in PySCF, spin-unrestricted, with scalar relativity (spin-free X2C), Gaussian nuclei, density fitting and no spin–orbit coupling. The basis is Dyall's uncontracted all-electron triple-zeta one, to which we added even-tempered diffuse functions, and d and f functions in its gaps. It has no counterpoise correction. Of the functionals, r²SCAN is the main one, and only ωB97M-V has a term for dispersion.", "search": "At each distance r²SCAN searched the spins and the numbers of filled σ, π, δ and φ orbitals, in the like double-zeta basis, with real orbitals and the symmetry C2v. It moved one electron at a time, tried the neighbouring distances' configurations and orbitals, and tried opposite spins on the two atoms. The other methods ranked up to twelve of its configurations within 2 eV of its lowest, in that basis. Its own lowest few and each of theirs were then run in the triple-zeta basis, where each method gives its lowest. They all start from r²SCAN's orbitals, so they can miss a state that it puts higher or lacks, as where Hartree–Fock would part the two spins further, or slide into another of the same symmetry. No solution's stability was tested, so one may be a saddle point, and too high. For each free atom, up to eight within 2 eV were run in every method. A d-block atom was also run from every high-spin filling of its s and d orbitals, and of their hybrids. Under about 100 eV, Hartree–Fock then made a like search of its own for the pair, and gives the lower of its two results. MP2 and CCSD(T) weren't run on that search's states.", "correlated_methods": "CCSD(T) is unrestricted MP2 in the triple-zeta basis, plus the difference between CCSD(T) and MP2 in the double-zeta one, without its highest empty orbitals. For the pair it's the lowest over the configurations that are lowest in r²SCAN, ωB97M-V or MP2. A run with an amplitude over 0.6 has broken down, and isn't counted, for the pair or for an atom. CCSD(T) also needs the same Hartree–Fock determinant in both bases. So under 100 eV it isn't given where a jump in the difference between their MP2 correlation energies suggests otherwise, as at about 0.2% of points. MP2 and CCSD(T) correlate all 18 electrons.", "formulas": "ZBL, Kr–C and Molière aren't calculations of this pair. They're the general screened Coulomb formulas that simulators of sputtering and implantation use, with the last two on Firsov's screening length, as in SDTrimSP's manual (Mutzke et al., report IPP 2019-02).", "numerical_checks": "A sample of 89 pairs was searched again, about twice as widely. Atoms with open d shells are the hardest to search, and there is one such atom in 39 of those pairs, and two in 14. Of the sample's 1845 distances, the second search was over 0.05 eV lower at 5 (at worst by 0.08 eV, for Mg–La at 2.2 Å, or 4% of its energy of 2.11 eV), and the first at 4 (at worst by 0.12 eV, for Br–Zr at 2 Å, or 7.1% of its energy of -1.67 eV). At 24 test geometries of 12 pairs, a much finer grid, exact integrals on the same density, and dropping fewer nearly dependent functions each moved r²SCAN's repulsion by at most 0.004 eV, and at most 0.7%.", "lab_check": "This sort of pair hasn't been checked against measurements, which we have only for pairs of noble gases. Pairs of noble gases missed our check against 26 curves of 14 pairs, which were fitted to the scattering of fast beams between 1954 and 1974, and mostly come from one review (Leonas, Sov. Phys. Usp. 15, 266 (1973)). At the middles of those curves, from 0.4 to 78 eV, r²SCAN's closest approach is off by a mean 5.4% (the mark was 5%, the signed mean is +3.7% and the worst 13%), CCSD(T)'s by 5.4% and the ZBL formula's by 9.7%. In its changes between pairs, of a mean 0.61 Å, r²SCAN is off by 21% (the mark was a third), with the right sign in 219 of the 222 over 0.1 Å.", "free_atoms_in_r²SCAN": {"B": {"spin": 1, "highest_filled_level_eV": -4.58}, "Al": {"spin": 1, "highest_filled_level_eV": -3.33}}, "energies_eV": [{"distance_Å": 0.07, "r²SCAN": 8517.0, "LDA": 8514.2, "PBE0": 8518.0, "ωB97M-V": 8519.5, "Hartree–Fock": 8522.7, "MP2": 8518.4, "CCSD(T)": 8519.2, "ZBL": 8248.7, "Kr–C": 8653.8, "Molière": 8230.8}, {"distance_Å": 0.1, "r²SCAN": 5076.9, "LDA": 5073.2, "PBE0": 5077.3, "ωB97M-V": 5078.7, "Hartree–Fock": 5081.7, "MP2": 5077.6, "CCSD(T)": 5078.3, "ZBL": 4878.0, "Kr–C": 5159.6, "Molière": 4919.2}, {"distance_Å": 0.125, "r²SCAN": 3567.5, "LDA": 3563.7, "PBE0": 3567.6, "ωB97M-V": 3568.8, "Hartree–Fock": 3571.5, "MP2": 3567.5, "CCSD(T)": 3568.2, "ZBL": 3426.7, "Kr–C": 3646.1, "Molière": 3483.5}, {"distance_Å": 0.15, "r²SCAN": 2629.6, "LDA": 2625.6, "PBE0": 2629.4, "ωB97M-V": 2630.4, "Hartree–Fock": 2633.0, "MP2": 2629.1, "CCSD(T)": 2629.7, "ZBL": 2525.3, "Kr–C": 2704.2, "Molière": 2587.6}, {"distance_Å": 0.2, "r²SCAN": 1591.4, "LDA": 1586.8, "PBE0": 1590.9, "ωB97M-V": 1591.6, "Hartree–Fock": 1594.4, "MP2": 1590.6, "CCSD(T)": 1591.1, "ZBL": 1504.3, "Kr–C": 1636.5, "Molière": 1569.9}, {"distance_Å": 0.25, "r²SCAN": 1067.1, "LDA": 1062.5, "PBE0": 1067.3, "ωB97M-V": 1068.1, "Hartree–Fock": 1072.6, "MP2": 1068.7, "CCSD(T)": 1069.2, "ZBL": 970.5, "Kr–C": 1076.5, "Molière": 1037.7}, {"distance_Å": 0.3, "r²SCAN": 745.9, "LDA": 741.8, "PBE0": 746.1, "ωB97M-V": 746.6, "Hartree–Fock": 751.0, "MP2": 747.4, "CCSD(T)": 748.0, "ZBL": 659.9, "Kr–C": 747.8, "Molière": 727.5}, {"distance_Å": 0.35, "r²SCAN": 531.8, "LDA": 528.4, "PBE0": 531.9, "ωB97M-V": 532.5, "Hartree–Fock": 535.9, "MP2": 532.9, "CCSD(T)": 533.4, "ZBL": 466.1, "Kr–C": 539.8, "Molière": 532.7}, {"distance_Å": 0.4, "r²SCAN": 384.2, "LDA": 381.3, "PBE0": 384.3, "ωB97M-V": 384.9, "Hartree–Fock": 387.4, "MP2": 384.9, "CCSD(T)": 385.4, "ZBL": 339.2, "Kr–C": 400.9, "Molière": 403.2}, {"distance_Å": 0.45, "r²SCAN": 281.4, "LDA": 279.0, "PBE0": 281.5, "ωB97M-V": 282.0, "Hartree–Fock": 284.1, "MP2": 281.9, "CCSD(T)": 282.3, "ZBL": 252.7, "Kr–C": 304.4, "Molière": 313.1}, {"distance_Å": 0.5, "r²SCAN": 209.3, "LDA": 207.1, "PBE0": 209.4, "ωB97M-V": 209.9, "Hartree–Fock": 211.6, "MP2": 209.6, "CCSD(T)": 210.1, "ZBL": 192.0, "Kr–C": 235.2, "Molière": 248.1}, {"distance_Å": 0.6, "r²SCAN": 121.5, "LDA": 119.7, "PBE0": 121.7, "ωB97M-V": 122.1, "Hartree–Fock": 123.6, "MP2": 121.8, "CCSD(T)": 122.2, "ZBL": 116.3, "Kr–C": 146.5, "Molière": 162.9}, {"distance_Å": 0.7, "r²SCAN": 75.46, "LDA": 73.66, "PBE0": 75.64, "ωB97M-V": 75.79, "Hartree–Fock": 77.32, "MP2": 75.75, "CCSD(T)": 76.07, "ZBL": 74.05, "Kr–C": 95.35, "Molière": 111.5}, {"distance_Å": 0.8, "r²SCAN": 49.75, "LDA": 47.95, "PBE0": 49.91, "ωB97M-V": 49.82, "Hartree–Fock": 51.53, "MP2": 49.87, "CCSD(T)": 50.17, "ZBL": 48.94, "Kr–C": 64.21, "Molière": 78.57}, {"distance_Å": 0.9, "r²SCAN": 34.21, "LDA": 32.75, "PBE0": 34.41, "ωB97M-V": 34.34, "Hartree–Fock": 35.93, "MP2": 34.44, "CCSD(T)": 34.71, "ZBL": 33.31, "Kr–C": 44.45, "Molière": 56.46}, {"distance_Å": 1.0, "r²SCAN": 23.88, "LDA": 22.97, "PBE0": 24.09, "ωB97M-V": 24.32, "Hartree–Fock": 25.55, "MP2": 24.3, "CCSD(T)": 24.56, "ZBL": 23.2, "Kr–C": 31.48, "Molière": 41.18}, {"distance_Å": 1.1, "r²SCAN": 16.45, "LDA": 15.66, "PBE0": 16.64, "ωB97M-V": 16.89, "Hartree–Fock": 18.07, "MP2": 16.87, "CCSD(T)": 17.1, "ZBL": 16.47, "Kr–C": 22.72, "Molière": 30.37}, {"distance_Å": 1.2, "r²SCAN": 10.93, "LDA": 10.22, "PBE0": 11.12, "ωB97M-V": 11.39, "Hartree–Fock": 12.5, "MP2": 11.37, "CCSD(T)": 11.57, "ZBL": 11.88, "Kr–C": 16.65, "Molière": 22.6}, {"distance_Å": 1.3, "r²SCAN": 6.773, "LDA": 6.04, "PBE0": 6.943, "ωB97M-V": 7.244, "Hartree–Fock": 8.046, "MP2": 7.307, "CCSD(T)": 7.287, "ZBL": 8.684, "Kr–C": 12.37, "Molière": 16.94}, {"distance_Å": 1.4, "r²SCAN": 3.396, "LDA": 2.805, "PBE0": 3.611, "ωB97M-V": 3.962, "Hartree–Fock": 4.561, "MP2": 3.994, "CCSD(T)": 4.002, "ZBL": 6.426, "Kr–C": 9.289, "Molière": 12.78}, {"distance_Å": 1.5, "r²SCAN": 1.062, "LDA": 0.567, "PBE0": 1.305, "ωB97M-V": 1.683, "Hartree–Fock": 2.165, "MP2": 1.713, "CCSD(T)": 1.721, "ZBL": 4.808, "Kr–C": 7.04, "Molière": 9.689}, {"distance_Å": 1.6, "r²SCAN": -0.485, "LDA": -0.92, "PBE0": -0.224, "ωB97M-V": 0.161, "Hartree–Fock": 0.594, "MP2": 0.212, "CCSD(T)": 0.201, "ZBL": 3.633, "Kr–C": 5.377, "Molière": 7.379}, {"distance_Å": 1.8, "r²SCAN": -2.02, "LDA": -2.412, "PBE0": -1.748, "ωB97M-V": -1.389, "Hartree–Fock": -0.92, "MP2": -1.26, "CCSD(T)": -1.338, "ZBL": 2.131, "Kr–C": 3.196, "Molière": 4.329}], "closest_approach": {"about": "The turning point of a head-on collision with that energy in the centre-of-mass frame, by interpolating each method's energies.", "values": [{"energy_eV": 1, "distance_Å": {"r²SCAN": 1.503, "LDA": 1.477, "PBE0": 1.517, "ωB97M-V": 1.54, "Hartree–Fock": 1.569, "MP2": 1.542, "CCSD(T)": 1.542, "ZBL": 2.107, "Kr–C": 2.273, "Molière": 2.373}, "formulas'_errors_in_%_of_r²SCAN's_distance": {"ZBL": 40.2, "Kr–C": 51.2, "Molière": 57.8}, "of_the_methods_but_Hartree–Fock": {"spread_in_%_of_r²SCAN's_distance": 4.3, "against_ZBL": "all stop the atoms closer together"}}, {"energy_eV": 3, "distance_Å": {"r²SCAN": 1.415, "LDA": 1.393, "PBE0": 1.423, "ωB97M-V": 1.438, "Hartree–Fock": 1.46, "MP2": 1.439, "CCSD(T)": 1.439, "ZBL": 1.67, "Kr–C": 1.825, "Molière": 1.94}, "formulas'_errors_in_%_of_r²SCAN's_distance": {"ZBL": 18.1, "Kr–C": 29.0, "Molière": 37.2}, "of_the_methods_but_Hartree–Fock": {"spread_in_%_of_r²SCAN's_distance": 3.3, "against_ZBL": "all stop the atoms closer together"}}, {"energy_eV": 10, "distance_Å": {"r²SCAN": 1.22, "LDA": 1.205, "PBE0": 1.224, "ωB97M-V": 1.231, "Hartree–Fock": 1.253, "MP2": 1.231, "CCSD(T)": 1.234, "ZBL": 1.254, "Kr–C": 1.374, "Molière": 1.488}, "formulas'_errors_in_%_of_r²SCAN's_distance": {"ZBL": 2.8, "Kr–C": 12.6, "Molière": 22.0}, "of_the_methods_but_Hartree–Fock": {"spread_in_%_of_r²SCAN's_distance": 2.4, "against_ZBL": "all stop the atoms closer together"}}, {"energy_eV": 30, "distance_Å": {"r²SCAN": 0.936, "LDA": 0.924, "PBE0": 0.938, "ωB97M-V": 0.939, "Hartree–Fock": 0.953, "MP2": 0.939, "CCSD(T)": 0.942, "ZBL": 0.928, "Kr–C": 1.014, "Molière": 1.104}, "formulas'_errors_in_%_of_r²SCAN's_distance": {"ZBL": -0.9, "Kr–C": 8.3, "Molière": 17.9}, "of_the_methods_but_Hartree–Fock": {"spread_in_%_of_r²SCAN's_distance": 1.9, "against_ZBL": "they disagree on the sign"}}, {"energy_eV": 100, "distance_Å": {"r²SCAN": 0.639, "LDA": 0.636, "PBE0": 0.64, "ωB97M-V": 0.64, "Hartree–Fock": 0.643, "MP2": 0.64, "CCSD(T)": 0.641, "ZBL": 0.632, "Kr–C": 0.688, "Molière": 0.73}, "formulas'_errors_in_%_of_r²SCAN's_distance": {"ZBL": -1.1, "Kr–C": 7.7, "Molière": 14.2}, "of_the_methods_but_Hartree–Fock": {"spread_in_%_of_r²SCAN's_distance": 0.8, "against_ZBL": "all stop the atoms farther apart"}}, {"energy_eV": 300, "distance_Å": {"r²SCAN": 0.4395, "LDA": 0.4382, "PBE0": 0.4396, "ωB97M-V": 0.4399, "Hartree–Fock": 0.441, "MP2": 0.4398, "CCSD(T)": 0.44, "ZBL": 0.4204, "Kr–C": 0.4527, "Molière": 0.4589}, "formulas'_errors_in_%_of_r²SCAN's_distance": {"ZBL": -4.3, "Kr–C": 3.0, "Molière": 4.4}, "of_the_methods_but_Hartree–Fock": {"spread_in_%_of_r²SCAN's_distance": 0.4, "against_ZBL": "all stop the atoms farther apart"}}, {"energy_eV": 1000, "distance_Å": {"r²SCAN": 0.2587, "LDA": 0.2581, "PBE0": 0.2588, "ωB97M-V": 0.2589, "Hartree–Fock": 0.2595, "MP2": 0.259, "CCSD(T)": 0.259, "ZBL": 0.2464, "Kr–C": 0.2596, "Molière": 0.2549}, "formulas'_errors_in_%_of_r²SCAN's_distance": {"ZBL": -4.8, "Kr–C": 0.3, "Molière": -1.5}, "of_the_methods_but_Hartree–Fock": {"spread_in_%_of_r²SCAN's_distance": 0.4, "against_ZBL": "all stop the atoms farther apart"}}, {"energy_eV": 3000, "distance_Å": {"r²SCAN": 0.1388, "LDA": 0.1387, "PBE0": 0.1388, "ωB97M-V": 0.1388, "Hartree–Fock": 0.1389, "MP2": 0.1388, "CCSD(T)": 0.1388, "ZBL": 0.1355, "Kr–C": 0.1409, "Molière": 0.1371}, "formulas'_errors_in_%_of_r²SCAN's_distance": {"ZBL": -2.4, "Kr–C": 1.6, "Molière": -1.2}, "of_the_methods_but_Hartree–Fock": {"spread_in_%_of_r²SCAN's_distance": 0.1, "against_ZBL": "all stop the atoms farther apart"}}]}, "momentum_transfer_cross_section": {"about": "The classical scattering integral of 1 − cos θ over the impact area, at that energy in the centre-of-mass frame, by our own quadrature. A calculated curve counts only where it's positive, so the pair's attraction is left out. The nuclear stopping is the energy that the moving atom loses to one at rest, integrated over the impact area, and so is that area times half its loss in a head-on collision. It's for the elements' mean masses, and leaves out electronic stopping.", "values": [{"energy_eV": 100, "area_Å²": {"r²SCAN": 1.68, "LDA": 1.65, "PBE0": 1.69, "ωB97M-V": 1.69, "Hartree–Fock": 1.72, "MP2": 1.69, "CCSD(T)": 1.69, "ZBL": 1.63, "Kr–C": 1.94, "Molière": 2.25}, "formulas'_errors_in_%_of_r²SCAN's_area": {"ZBL": -3.2, "Kr–C": 15.2, "Molière": 33.7}, "nuclear_stopping": {"B on Al": {"energy_in_the_laboratory_eV": 140, "eV_Å²": {"r²SCAN": 96.4, "ZBL": 93.3}}, "Al on B": {"energy_in_the_laboratory_eV": 350, "eV_Å²": {"r²SCAN": 241.0, "ZBL": 233.0}}}}, {"energy_eV": 300, "area_Å²": {"r²SCAN": 0.808, "LDA": 0.802, "PBE0": 0.809, "ωB97M-V": 0.81, "Hartree–Fock": 0.815, "MP2": 0.809, "CCSD(T)": 0.81, "ZBL": 0.76, "Kr–C": 0.893, "Molière": 0.964}, "formulas'_errors_in_%_of_r²SCAN's_area": {"ZBL": -5.9, "Kr–C": 10.5, "Molière": 19.2}, "nuclear_stopping": {"B on Al": {"energy_in_the_laboratory_eV": 420, "eV_Å²": {"r²SCAN": 139.0, "ZBL": 131.0}}, "Al on B": {"energy_in_the_laboratory_eV": 1049, "eV_Å²": {"r²SCAN": 346.0, "ZBL": 326.0}}}}, {"energy_eV": 1000, "area_Å²": {"r²SCAN": 0.318, "LDA": 0.316, "PBE0": 0.318, "ωB97M-V": 0.318, "Hartree–Fock": 0.32, "MP2": 0.318, "CCSD(T)": 0.319, "ZBL": 0.286, "Kr–C": 0.324, "Molière": 0.322}, "formulas'_errors_in_%_of_r²SCAN's_area": {"ZBL": -10.2, "Kr–C": 1.9, "Molière": 1.3}, "nuclear_stopping": {"B on Al": {"energy_in_the_laboratory_eV": 1401, "eV_Å²": {"r²SCAN": 182.0, "ZBL": 163.0}}, "Al on B": {"energy_in_the_laboratory_eV": 3496, "eV_Å²": {"r²SCAN": 454.0, "ZBL": 408.0}}}}, {"energy_eV": 3000, "area_Å²": {"r²SCAN": 0.105, "LDA": 0.105, "PBE0": 0.105, "ωB97M-V": 0.105, "Hartree–Fock": 0.105, "MP2": 0.105, "CCSD(T)": 0.105, "ZBL": 0.0978, "Kr–C": 0.107, "Molière": 0.103}, "formulas'_errors_in_%_of_r²SCAN's_area": {"ZBL": -6.8, "Kr–C": 2.4, "Molière": -1.7}, "nuclear_stopping": {"B on Al": {"energy_in_the_laboratory_eV": 4202, "eV_Å²": {"r²SCAN": 180.0, "ZBL": 168.0}}, "Al on B": {"energy_in_the_laboratory_eV": 10488, "eV_Å²": {"r²SCAN": 449.0, "ZBL": 419.0}}}}]}, "electronic_states": {"about": "In r²SCAN. The screening is the energy as a share of the bare nuclei's repulsion. The spin is the excess of electrons with one spin over those with the other, or 2S. Where S² is well over S(S + 1), the determinant mixes several spin states, and its spin needn't be the true ground state's. Other methods' spins are given where their lowest configuration's differs. A dipole is positive if the second atom's end is. The next configuration's energy is over the lowest's, and is given only where one that was run lies within 1 eV. It has to differ in its numbers of σ, π, δ or φ electrons, or of doubly filled orbitals.", "values": [{"distance_Å": 0.07, "screening": 0.637, "electrons": "10 σ, 8 π", "spin": 0, "S²": 0.0, "highest_filled_level_eV": -9.9, "dipole_D": -0.76, "starts_tried": 4}, {"distance_Å": 0.1, "screening": 0.542, "electrons": "10 σ, 8 π", "spin": 0, "S²": 0.0, "highest_filled_level_eV": -9.54, "dipole_D": -1.2, "starts_tried": 5}, {"distance_Å": 0.125, "screening": 0.476, "electrons": "10 σ, 8 π", "spin": 0, "S²": 0.0, "highest_filled_level_eV": -9.39, "dipole_D": -1.45, "starts_tried": 5}, {"distance_Å": 0.15, "screening": 0.421, "electrons": "10 σ, 8 π", "spin": 0, "S²": 0.0, "highest_filled_level_eV": -9.3, "dipole_D": -1.6, "starts_tried": 6}, {"distance_Å": 0.2, "screening": 0.34, "electrons": "10 σ, 8 π", "spin": 0, "S²": 0.0, "highest_filled_level_eV": -9.11, "dipole_D": -1.53, "starts_tried": 6}, {"distance_Å": 0.25, "screening": 0.285, "electrons": "11 σ, 7 π", "spin": 2, "S²": 2.01, "highest_filled_level_eV": -6.43, "dipole_D": -0.6, "next_configuration_eV": 0.67, "starts_tried": 12}, {"distance_Å": 0.3, "screening": 0.239, "electrons": "11 σ, 7 π", "spin": 2, "S²": 2.02, "highest_filled_level_eV": -5.53, "dipole_D": -0.3, "next_configuration_eV": 0.04, "starts_tried": 11}, {"distance_Å": 0.35, "screening": 0.199, "electrons": "11 σ, 7 π", "spin": 2, "S²": 2.02, "highest_filled_level_eV": -5.45, "dipole_D": 0.07, "next_configuration_eV": 0.15, "starts_tried": 11}, {"distance_Å": 0.4, "screening": 0.164, "electrons": "11 σ, 7 π", "spin": 2, "S²": 2.01, "highest_filled_level_eV": -5.49, "dipole_D": 0.47, "next_configuration_eV": 0.42, "starts_tried": 11}, {"distance_Å": 0.45, "screening": 0.135, "electrons": "11 σ, 7 π", "spin": 2, "S²": 2.01, "highest_filled_level_eV": -5.61, "dipole_D": 0.8, "next_configuration_eV": 0.78, "starts_tried": 11}, {"distance_Å": 0.5, "screening": 0.112, "electrons": "11 σ, 7 π", "spin": 2, "S²": 2.01, "highest_filled_level_eV": -5.77, "dipole_D": 1.02, "starts_tried": 11}, {"distance_Å": 0.6, "screening": 0.0779, "electrons": "11 σ, 7 π", "spin": 2, "S²": 2.01, "highest_filled_level_eV": -6.18, "dipole_D": 1.24, "next_configuration_eV": 0.85, "starts_tried": 10}, {"distance_Å": 0.7, "screening": 0.0564, "electrons": "11 σ, 7 π", "spin": 2, "S²": 2.01, "highest_filled_level_eV": -6.22, "dipole_D": 1.35, "spin_in_other_methods": {"LDA": 0, "ωB97M-V": 0, "MP2": 0, "CCSD(T)": 0}, "next_configuration_eV": 0.28, "starts_tried": 10}, {"distance_Å": 0.8, "screening": 0.0425, "electrons": "11 σ, 7 π", "spin": 2, "S²": 2.01, "highest_filled_level_eV": -6.14, "dipole_D": 1.44, "spin_in_other_methods": {"LDA": 0, "PBE0": 0, "ωB97M-V": 0, "MP2": 0, "CCSD(T)": 0}, "next_configuration_eV": 0.07, "starts_tried": 10}, {"distance_Å": 0.9, "screening": 0.0329, "electrons": "11 σ, 7 π", "spin": 2, "S²": 2.01, "highest_filled_level_eV": -6.15, "dipole_D": 1.53, "spin_in_other_methods": {"LDA": 0, "ωB97M-V": 0, "MP2": 0, "CCSD(T)": 0}, "next_configuration_eV": 0.17, "starts_tried": 10}, {"distance_Å": 1.0, "screening": 0.0255, "electrons": "11 σ, 7 π", "spin": 2, "S²": 2.01, "highest_filled_level_eV": -6.11, "dipole_D": 1.63, "spin_in_other_methods": {"LDA": 0, "ωB97M-V": 0}, "next_configuration_eV": 0.5, "starts_tried": 10}, {"distance_Å": 1.1, "screening": 0.0193, "electrons": "11 σ, 7 π", "spin": 2, "S²": 2.01, "highest_filled_level_eV": -5.66, "dipole_D": 1.74, "next_configuration_eV": 0.96, "starts_tried": 12}, {"distance_Å": 1.2, "screening": 0.014, "electrons": "11 σ, 7 π", "spin": 2, "S²": 2.02, "highest_filled_level_eV": -5.22, "dipole_D": 1.85, "next_configuration_eV": 0.49, "starts_tried": 14}, {"distance_Å": 1.3, "screening": 0.00941, "electrons": "12 σ, 6 π", "spin": 2, "S²": 2.37, "highest_filled_level_eV": -5.26, "dipole_D": 0.71, "next_configuration_eV": 0.12, "starts_tried": 15}, {"distance_Å": 1.4, "screening": 0.00508, "electrons": "12 σ, 6 π", "spin": 2, "S²": 2.46, "highest_filled_level_eV": -5.45, "dipole_D": 0.84, "next_configuration_eV": 0.56, "starts_tried": 14}, {"distance_Å": 1.5, "screening": 0.0017, "electrons": "12 σ, 6 π", "spin": 2, "S²": 2.49, "highest_filled_level_eV": -5.63, "dipole_D": 0.99, "next_configuration_eV": 0.52, "starts_tried": 15}, {"distance_Å": 1.6, "screening": -0.000829, "electrons": "12 σ, 6 π", "spin": 2, "S²": 2.49, "highest_filled_level_eV": -5.8, "dipole_D": 1.12, "next_configuration_eV": 0.53, "starts_tried": 15}, {"distance_Å": 1.8, "screening": -0.00388, "electrons": "12 σ, 6 π", "spin": 2, "S²": 2.44, "highest_filled_level_eV": -5.44, "dipole_D": 1.35, "next_configuration_eV": 0.64, "starts_tried": 14}]}, "convergence_with_the_basis": [{"distance_Å": 0.15, "r²SCAN_eV": {"double_zeta": 2635.3, "triple_zeta": 2629.6, "quadruple_zeta": 2629.3}, "triple_over_quadruple_in_%": 0.0}, {"distance_Å": 0.45, "r²SCAN_eV": {"double_zeta": 282.6, "triple_zeta": 281.4, "quadruple_zeta": 281.4}, "triple_over_quadruple_in_%": 0.0}, {"distance_Å": 0.9, "r²SCAN_eV": {"double_zeta": 34.64, "triple_zeta": 34.21, "quadruple_zeta": 34.19}, "triple_over_quadruple_in_%": 0.1}, {"distance_Å": 1.4, "r²SCAN_eV": {"double_zeta": 3.458, "triple_zeta": 3.396, "quadruple_zeta": 3.396}, "triple_over_quadruple_in_%": 0.0}], "against_VASP": {"about": "How close VASP's PAW files can come. These are other runs than those above: r²SCAN without spin and with Fermi smearing of 0.3 eV, for the pair and its atoms, so that both codes treat spin and occupations alike. The values are free energies. VASP had its PBE-made files, a cubic box of 11 Å and the stated cutoff. Its error is against PySCF with all electrons, and includes those of its frozen cores, its overlapping spheres, its cutoff and its box, and that of PySCF's basis. The box's reached 3.5% in tests with Cs, at 3 eV. VASP's error is given as a percentage only where the all-electron repulsion is over 3 eV. A null is a run that didn't converge or finish, as VASP's may not where its spheres overlap far.", "values": [{"distance_Å": 0.45, "all_electrons_eV": 282.1, "VASP_eV": {"B and Al at 400 eV": 138.8, "B_h_GW and Al_sv_GW at 900 eV": null}, "error_in_%": {"B and Al at 400 eV": -50.8}}, {"distance_Å": 0.5, "all_electrons_eV": 209.9, "VASP_eV": {"B and Al at 400 eV": 115.4, "B_h_GW and Al_sv_GW at 900 eV": null}, "error_in_%": {"B and Al at 400 eV": -45.0}}, {"distance_Å": 0.6, "all_electrons_eV": 122.0, "VASP_eV": {"B and Al at 400 eV": 83.01, "B_h_GW and Al_sv_GW at 900 eV": null}, "error_in_%": {"B and Al at 400 eV": -32.0}}, {"distance_Å": 0.7, "all_electrons_eV": 75.65, "VASP_eV": {"B and Al at 400 eV": 61.31, "B_h_GW and Al_sv_GW at 900 eV": null}, "error_in_%": {"B and Al at 400 eV": -19.0}}, {"distance_Å": 0.8, "all_electrons_eV": 49.81, "VASP_eV": {"B and Al at 400 eV": 45.33, "B_h_GW and Al_sv_GW at 900 eV": null}, "error_in_%": {"B and Al at 400 eV": -9.0}}, {"distance_Å": 0.9, "all_electrons_eV": 34.34, "VASP_eV": {"B and Al at 400 eV": 33.35, "B_h_GW and Al_sv_GW at 900 eV": 33.72}, "error_in_%": {"B and Al at 400 eV": -2.9, "B_h_GW and Al_sv_GW at 900 eV": -1.8}}, {"distance_Å": 1.0, "all_electrons_eV": 24.19, "VASP_eV": {"B and Al at 400 eV": 24.17, "B_h_GW and Al_sv_GW at 900 eV": 24.37}, "error_in_%": {"B and Al at 400 eV": -0.1, "B_h_GW and Al_sv_GW at 900 eV": 0.8}}, {"distance_Å": 1.1, "all_electrons_eV": 16.92, "VASP_eV": {"B and Al at 400 eV": 17.01, "B_h_GW and Al_sv_GW at 900 eV": 17.03}, "error_in_%": {"B and Al at 400 eV": 0.6, "B_h_GW and Al_sv_GW at 900 eV": 0.7}}, {"distance_Å": 1.2, "all_electrons_eV": 11.43, "VASP_eV": {"B and Al at 400 eV": 11.48, "B_h_GW and Al_sv_GW at 900 eV": 11.48}, "error_in_%": {"B and Al at 400 eV": 0.4, "B_h_GW and Al_sv_GW at 900 eV": 0.4}}, {"distance_Å": 1.3, "all_electrons_eV": 7.27, "VASP_eV": {"B and Al at 400 eV": 7.286, "B_h_GW and Al_sv_GW at 900 eV": 7.286}, "error_in_%": {"B and Al at 400 eV": 0.2, "B_h_GW and Al_sv_GW at 900 eV": 0.2}}, {"distance_Å": 1.4, "all_electrons_eV": 4.172, "VASP_eV": {"B and Al at 400 eV": 4.176, "B_h_GW and Al_sv_GW at 900 eV": 4.177}, "error_in_%": {"B and Al at 400 eV": 0.1, "B_h_GW and Al_sv_GW at 900 eV": 0.1}}, {"distance_Å": 1.5, "all_electrons_eV": 1.932, "VASP_eV": {"B and Al at 400 eV": 1.933, "B_h_GW and Al_sv_GW at 900 eV": 1.932}}, {"distance_Å": 1.6, "all_electrons_eV": 0.375, "VASP_eV": {"B and Al at 400 eV": 0.372, "B_h_GW and Al_sv_GW at 900 eV": 0.371}}]}, "run_times": ["a free atom's levels in PySCF, in r²SCAN and then Hartree–Fock, to choose its frozen core, 2 runs (1 atoms): 2 s each on 16 vCPUs (AMD EPYC).", "all-electron runs of a free atom in PySCF: a search of its configurations in r²SCAN, and then LDA, PBE0, ωB97M-V, Hartree–Fock, MP2 and CCSD(T), 2 runs (1 atoms): 6 to 30 s each on 16 vCPUs (AMD EPYC).", "all-electron runs of the pair at each distance in PySCF: a search of its configurations in r²SCAN, and then LDA, PBE0, ωB97M-V, Hartree–Fock, MP2 and CCSD(T) (2 atoms): 702 s on 16 vCPUs (AMD EPYC).", "a search of the pair's configurations, in all-electron Hartree–Fock in PySCF (2 atoms): 68 s on 16 vCPUs (AMD EPYC).", "all-electron r²SCAN single points without spin in PySCF, of the pair and its atoms (2 atoms): 24 s on 16 vCPUs (AMD EPYC)."]}